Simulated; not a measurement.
{"formula": "BaAgSb", "space_group": "P-6m2", "property": "orbital make-up of the electronic states", "method": {"name": "r²SCAN+rVV10, with Löwdin's projections of the states", "program": "our DFT code", "known_error": "In our tests on 61 crystals, our DFT code and VASP agreed within 0.05 eV on a centre and 1 point on a share nine times in ten, but another choice of orbitals often changes a share by 10 to 60% of itself, and typically moves a centre by 0.1 eV, or by 0.3 for an early metal's d and 0.7 for a metal's p."}, "notes": ["Our DFT code projects the states on free atoms' orbitals, made orthogonal by Löwdin's method, and our own script averages over energy, so counts and shares are approximate.", "A shell's centre is the mean energy of the middle 80% of its filled states, over all its element's atoms, and its marks are the means around their 10% and 90% points. Its count includes its share of the bonds, so a formally empty shell has one too.", "Energies are from the valence-band top, and states are counted down to −12 eV, or −17 for Ba 5p, Sb 5s and Sb 5p. A shell may have gaps between its marks, so its centre is a mean and needn't be a level. Weight in a distant band can pull a mark far out, and the centre too.", "The shares of the highest filled and the lowest empty state are means over any states that are degenerate with them. Those within 0.3 eV can differ, since a flatter band nearby can outweigh that state.", "The rest of the states lies in shells that aren't named, such as most elements' outer s, or in no orbital, as between the atoms. Most metals' empty p shells aren't projected on, so their neighbours' counts and shares take in part of that weight.", "The empty d shell of Ba is projected on for the shares, and not for the counts.", "The d shell of Ba is wide enough to take in part of the neighbours' states, so its weight in the filled states can be too high.", "These states are calculated without spin–orbit coupling, which would split Ba 5p and Sb 5p, and could mix or swap the make-up of the band edges."], "caution": "The crystal's structure or ground state is in some doubt; see the notes after the results.", "structure": {"cell": {"a": 4.793, "c": 4.74}, "sites": [["Ba", "1a", 0, 0, 0], ["Ag", "1d", "1/3", "2/3", 0.5], ["Sb", "1f", "2/3", "1/3", 0.5]], "relaxed_in": "r²SCAN+rVV10", "starting_structure": "a calculated one from the Alexandria database"}, "values": {"filled_shells": {"Ba 5p": {"electrons_per_atom": 6.0, "centre_eV": -14.18, "lower_mark_eV": -14.3, "upper_mark_eV": -14.0}, "Ag 4d": {"electrons_per_atom": 9.9, "centre_eV": -5.29, "lower_mark_eV": -5.7, "upper_mark_eV": -4.5}, "Sb 5s": {"electrons_per_atom": 1.7, "centre_eV": -9.48, "lower_mark_eV": -9.8, "upper_mark_eV": -6.3}, "Sb 5p": {"electrons_per_atom": 4.6, "centre_eV": -2.35, "lower_mark_eV": -5.2, "upper_mark_eV": -1.1}}, "shares_within_0.3_eV_of_the_valence_band_top_percent": {"Sb 5p": 71, "Ag 4d": 13, "Ba 5d": 10, "the rest": 5}, "shares_within_0.3_eV_of_the_conduction_band_bottom_percent": {"Ba 5d": 64, "Sb 5p": 6, "Ag 4d": 1, "the rest": 29}, "shares_of_the_highest_filled_state_percent": {"Sb 5p": 79, "Ag 4d": 14, "Ba 5d": 2, "the rest": 5}, "shares_of_the_lowest_empty_state_percent": {"Ba 5d": 48, "Sb 5p": 16, "the rest": 35}}, "ground_state": {"method": "r²SCAN+rVV10", "program": "our DFT code", "energy_above_hull_meV_per_atom": 33, "magnetic_order": "none"}, "notes_on_the_results": {"notes": ["The highest energy at which Ba 5p holds most of the states is −14.03 eV, and the next band begins 3.75 eV above that.", "The remaining notes are on the crystal's structure and ground state.", "The crystal lies 33 meV per atom above another structure of this formula, one from the Materials Project in space group P6_3/mmc.", "In r²SCAN+rVV10, a gap as narrow as this crystal's is often half the real one, or less.", "Spin–orbit coupling takes the ground state's density of states at the Fermi level from 0.00 to 0.12 per eV per atom."]}, "run_times": {"this_property": ["Our DFT code, r²SCAN+rVV10 single point with density of states, 2 runs (3 atoms, 648 k-points, 2,352-point k-mesh for the density of states): 28 to 29 s each on 4 vCPUs (Intel Xeon).", "Of these, the runs added for the analysis of the shells (methods run: r²SCAN+rVV10) used 1.9 vCPU-minutes.", "Of these, the runs added for the analysis of the band edges (methods run: r²SCAN+rVV10) used 1.9 vCPU-minutes.", "A calculation may also rest on runs that weren't added for it."]}}